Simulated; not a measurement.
{"formula": "Ga2O3", "space_group": "C2/m", "property": "point defect", "of": {"defect": "Hf on Ga's site", "site": ["Ga", "4i", 0.3413, 0, 0.1855]}, "method": {"name": "DD-RSH-CAM supercell at one k-point, with the atoms relaxed from where r²SCAN left them after a search in PBEsol, and corrected for its size, with r²SCAN's changes of energy in a larger supercell of 160 atoms", "program": "VASP 6.6.1, with our DFT code for the band gap and the permittivities, and pydefect 0.10.1 for the correction", "known_error": "Seventeen donors' levels were 0.19 eV from measured ones on average, but the six deeper than 0.1 eV were 0.4 off and the worst 1.7; those tests had no larger supercell and no relaxation in the hybrid. This method failed a later check on impurities of many sorts, though it would have passed without the cases in Ge. It missed 6 of 24 measured levels, and we allowed at most a fifth. With each missed one put at a band edge, it was off by 19% of the gap on average, and a guess of mid-gap by 28%. That leaves out 82 more, which it hadn't settled or hadn't been run for. Of the 17 in hosts other than Ge it missed 3, and was off by 14%, against that guess's 25%."}, "notes": ["Where Hf has a partly filled d or f shell, its levels are less sure, since its starting structures and spins are r²SCAN's, and a hybrid too can misplace such a shell.", "A DX centre isn't ruled out, since the search has missed that deep state of charge −1 in other such donors. Only the nearest neighbours are listed, so longer bonds may be left out. An element's sites are numbered in the order in which the structure lists them.", "The remaining notes are on the crystal's structure and ground state.", "The gap in r²SCAN is typically 20 to 30% too narrow, by our tests."], "caution": "Some of these results are doubtful; see the notes after them.", "structure": {"cell": {"a": 12.255, "b": 3.039, "c": 5.808, "beta": 103.81}, "sites": [["Ga", "4i", 0.0905, 0, 0.2948], ["Ga", "4i", 0.3413, 0, 0.1855], ["O", "4i", 0.1642, 0, 0.6092], ["O", "4i", 0.1733, 0, 0.0635], ["O", "4i", 0.4963, 0, 0.7562]], "relaxed_in": "r²SCAN", "starting_structure": "a measured one from the Crystallography Open Database"}, "values": {"host_band_gap_eV": 5.73, "stable_charges": [1, 0], "further_charges_may_be_stable": true, "transition_levels": [{"charges": "+1/0", "above_valence_band_eV": 5.7, "below_conduction_band_eV": 0.03, "kind": "shallow donor"}]}, "ground_state": {"method": "r²SCAN", "program": "our DFT code", "energy_above_hull_meV_per_atom": 0, "magnetic_order": "none"}, "notes_on_the_results": {"notes": ["Charges from +1 to −1 were calculated, in a supercell of 80 atoms whose images lie 9.5 Å apart. There, at one mean-value k-point, away from Γ, VASP relaxed 24 defect structures with PBEsol, and then, with r²SCAN, the best at each charge that the defect held. A relaxation stops, often at its first step in the second functional, once it is predicted to gain under 4 meV more in the first or 8 meV in the second, and that gain is counted. One that runs out of steps may have up to 50 meV left. The size correction (after Kumagai and Oba) uses a static permittivity of 10.0 to 12.4 by axis. Each of two sites of Ga had its own search through the charges. The numbers here are for the site Ga2, on which the defect costs least in r²SCAN, to within 0.05 eV, at a charge of +1.", "VASP then relaxed the perfect cell and two of the defect's structures in DD-RSH-CAM, on the same lattice. The perfect cell's atoms moved by up to 0.05 Å, which gained 0.13 eV, and the defect's structures were given the same moves beforehand. The valence-band top is the perfect cell's highest level, moved by r²SCAN's step from its k-point to the true top. The gap of 5.73 eV is DD-RSH-CAM's by our DFT code on r²SCAN's structure, plus the 0.06 eV by which relaxing widened it at the cell's k-point. DD-RSH-CAM's share of exact exchange falls from 100% at short range to 26% at long range, which is the inverse of the crystal's electronic permittivity, and is half way between at 0.3 Å.", "With r²SCAN, VASP also relaxed the states that are stable or nearly so in a larger supercell, of 160 atoms whose images lie 12.2 Å apart, and corrected them likewise. That changed their energies by −0.01 eV at +1. DD-RSH-CAM wasn't run in that cell, and its energies at those charges are given the same changes.", "As the Fermi level rises through the gap, the defect's charge goes from +1 to 0. (+1/0) is shallow: no deeper state of its electron was found, and a hydrogen-like model with a calculated band mass of 0.26 free-electron masses binds it by roughly 0.03 eV. No negative state was found to be stable in the gap.", "Counting from the valence-band top, the study from r²SCAN's energies, in HSE06's gap of 4.2 eV, has (+1/0) shallow, about 0.03 eV from the conduction-band bottom by a hydrogen-like model.", "At a charge of +1, it has 6 O at 2.00 to 2.13 Å, where Ga had 6 O at 1.94 to 2.08 Å.", "In DD-RSH-CAM some of the charge is in a band at a charge of 0, so that state is left out.", "The defect's own relaxation in DD-RSH-CAM gained 0.03 eV at +1.", "The levels on the other site are only for information, and are from r²SCAN's energies in the first supercell, counted from HSE06's valence-band top. On Ga1 it costs 0.94 eV more in mid-gap, and has (+1/0) shallow, about 0.03 eV from the conduction-band bottom by a hydrogen-like model.", "These further numbers aren't settled. A state at a charge of 0 isn't counted, since some of the charge is in a band. If it is counted, then by DD-RSH-CAM's own states, at +1 and 0, (+1/0) lies 0.31 eV inside the conduction band. The energy of so spread an electron depends on the cell. At its one k-point, the perfect crystal's lowest empty level lies 0.94 eV above the conduction-band bottom, and the electron gains up to 0.50 eV by exchange with itself.", "A shallow level's depth isn't the hybrid's own, since the model takes its mass and permittivity from the study in r²SCAN. In our tests on nine oxides of Zn, Cd or main-group metals, DD-RSH-CAM's gap was always wider than the measured one, by 0.7 eV on average. So this gap may be too wide, and levels may lie nearer one edge or both than is given."]}, "run_times": {"this_property": ["Our DFT code, r²SCAN DFPT permittivity and Born charges with their ground state (10 atoms, 96 k-points, 96-point k-mesh for the density and further k-points of its own for the field's response): 20 s on 4 vCPUs (AMD EPYC 9R45).", "Our DFT code, RPA@r²SCAN dielectric matrix at one q-point with its ground state (10 atoms, 6 k-points, 943 empty bands, 150 eV screening cutoff): 6 s on 16 vCPUs (AMD EPYC).", "Our DFT code, DD-RSH-CAM single point (10 atoms, 72 k-points): 25 s on 16 vCPUs (AMD EPYC).", "Our DFT code, DD-RSH-CAM's screened stand-in single point with band energies (10 atoms, 72 k-points, bands at 5 k-points): 52 s on 16 vCPUs (AMD EPYC).", "Our DFT code, r²SCAN single point (10 atoms, 96 k-points): 14 s on 4 vCPUs (Intel Xeon).", "Our DFT code, HSE06 single point with band energies (10 atoms, 72 k-points, bands at 5 k-points): 32 s on 16 vCPUs (Intel Xeon).", "Our DFT code, r²SCAN single point with band energies (10 atoms, 200 k-points, bands at 4 k-points): 5 s on 4 vCPUs (Intel Xeon).", "Our DFT code, r²SCAN DFPT Γ-point phonons, permittivity and Born charges with their ground state (10 atoms, 96 k-points, 96-point k-mesh for the density and further k-points of its own for the field's response): 20 s on 16 vCPUs (Intel Xeon).", "pydefect, finite-size charge corrections, 24 runs: 2 to 3 s each on 4 vCPUs (AMD EPYC), summing to 59 s.", "Its runs, timed or not, include those on the perfect crystal, and the semilocal search for the defect's structures."]}}